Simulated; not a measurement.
{"formula": "CdF2", "space_group": "Fm-3m", "property": "relaxed structure and ground state", "method": {"name": "AM05", "program": "VASP 6.6.1", "in_general": "The crystal is relaxed with density functional theory in VASP, a plane-wave PAW code, using AM05, a GGA functional, with spin. DFT starts from a learned potential's guess (PET-MAD or PET-OMat) where that lies near the starting structure, and from the starting structure too where the guess goes far. A few collinear magnetic orders are tried wherever a moment survives, and the relaxation keeps the starting symmetry unless such an order lowers it. All this is at 0 K, for perfectly ordered crystals, without zero-point energy, spin–orbit coupling, a Hubbard U or long-range dispersion forces. VASP gives the energies, forces and stresses, and our own optimiser moves the atoms and the cell, with the stress corrected for the finite cutoff."}, "structure": {"cell": {"a": 5.405}, "sites": [["Cd", "4a", 0, 0, 0], ["F", "8c", 0.25, 0.25, 0.25]], "relaxed_in": "AM05", "starting_structure": "a measured one from the Crystallography Open Database", "before_relaxation": {"space_group": "Fm-3m", "cell": {"a": 5.388}, "sites": [["Cd", "4a", 0, 0, 0], ["F", "8c", 0.25, 0.25, 0.25]]}}, "values": {"volume_Å3_per_atom": 13.16, "density_g_per_cm3": 6.33, "band_gap_eV": 3.01, "least_direct_gap_eV": 3.51, "magnetic_order": "none"}, "measured": ["Measured at an unlisted temperature: a = 5.388 Å (Wyckoff, Crystal Structures, volume 1, 1963; COD 9009006). The relaxed volume is 0.9% larger."], "notes_on_the_results": {"notes": ["Relaxed CdF₂: space group Fm-3m, 3 atoms in the primitive cell, 13.16 Å³ per atom, 6.33 g/cm³", "Neighbours: Cd has 8 F at 2.34 Å [CdF₈ cube]. F has 4 Cd at 2.34 Å. The shortest Cd–Cd distance is 3.82 Å.", "Elemental F couldn't be calculated in AM05, so there is no formation energy.", "Magnetism: no moments survive from a start with parallel spins.", "Band gap (AM05): 3.01 eV, indirect, from W to Γ. The least direct gap is 3.51 eV, at Γ."]}, "run_times": {"this_calculation": ["VASP, AM05 single point, 2 runs (3 atoms): 11 s (5×5×5 k-mesh, spin-polarised, light settings) and 12 s (8×8×8 k-mesh) on 16 vCPUs (AMD EPYC).", "The learned potential PET-OMat, finite-difference Hessian to precondition DFT's relaxation (3 atoms): 10 s on 4 vCPUs (AMD EPYC).", "VASP, AM05 relaxation (3 atoms, 5×5×5 k-mesh, 3 steps): 18 s on 16 vCPUs (AMD EPYC).", "VASP, AM05 single point with band energies (3 atoms, 6×6×6 k-mesh, bands at 83 k-points): 19 s on 16 vCPUs (AMD EPYC).", "Together these used 17 vCPU-minutes."]}}